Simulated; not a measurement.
{"formula": "NaCaCrCl6", "space_group": "P-31c", "property": "refractive index and optical absorption", "method": {"name": "r²SCAN+U+rVV10 by independent particles, moved to HSE06's gap, without excitons, local fields, phonons or spin–orbit coupling", "program": "dft", "known_error": "We have no test on magnets, and in our tests on 54 other crystals with direct gaps over 1.2 eV, it missed the refractive index measured below the gap by 3% on average."}, "notes": ["In a magnet one shift for all transitions is crude, and those within an ion's own shell, which colour many such crystals, are missing.", "The onsets share the error of HSE06's gap. In our tests on 44 magnetic insulators of 3d metals, HSE06 missed the measured gap, mostly an edge of absorption, by 0.7 eV on average, and was usually too wide.", "Coordinates of k are in the reciprocal axes of the conventional cell.", "The remaining notes are on the crystal's structure and ground state.", "In our tests on five chlorides and bromides, the gap in r²SCAN with a U was up to 1.5 eV too narrow.", "r²SCAN+U+rVV10 can choose the wrong magnetic order, or give one to a crystal that really has none."], "caution": "The crystal's structure or ground state is in some doubt; see the notes after the results.", "structure": {"cell": {"a": 6.575, "c": 11.657}, "sites": [["Na", "2b", 0, 0, 0], ["Ca", "2c", "1/3", "2/3", 0.25], ["Cr", "2d", "2/3", "1/3", 0.25], ["Cl", "12i", 0.0403, 0.3753, 0.6315]], "relaxed_in": "r²SCAN+U+rVV10 (U = 1 eV on Cr)", "starting_structure": "a calculated one from the Alexandria database"}, "values": {"refractive_index_at_long_wavelengths": 1.77, "electronic_permittivity": 3.13, "refractive_index_at_589_nm": 1.81, "refractive_index_at_589_nm_by_polarisation": {"across c": 1.81, "along c": 1.79}, "birefringence_at_long_wavelengths": 0.017, "birefringence_at_589_nm": 0.017, "abbe_number": 28, "onset_of_direct_absorption_at_1_per_μm_eV": 4.21, "onset_above_band_gap_eV": 0.1, "onset_of_direct_absorption_at_10_per_μm_eV": 4.81, "direct_absorption_at_589_nm_per_μm": 0, "efficiency_of_an_ideal_solar_cell_0.5_μm_thick_by_direct_absorption_percent": 0.0}, "ground_state": {"method": "r²SCAN+U+rVV10", "program": "dft", "energy_above_hull_meV_per_atom": 21, "magnetic_order": "ferromagnetic", "kind_of_order_is_decided_in_this_method": false}, "notes_on_the_results": {"notes": ["Every transition is moved up by 1.23 eV, which makes the least direct gap 4.13 eV, as in HSE06. That is also its band gap, to within 0.02 eV.", "The transition across r²SCAN+U+rVV10's least direct gap, at a point near k = (0.53, −0.27, 0.41), is forbidden or nearly so: its Kane energy 2|p|²/m is under 0.01 eV. The first transition at that point whose mean Kane energy is 1 eV or more lies 2.31 eV higher.", "The polarisations' onsets lie close together: their spread, from where one reaches 1 per μm to where all do, is 0.02 eV.", "Up to 11 eV, the mean ε₂, smoothed by 0.1 eV, has 5 peaks, of which the lowest in energy and the most prominent are 1.9 at 5.2 eV, 5.5 at 6.6 eV, 2.1 at 8.5 eV and 3.8 at 10.2 eV.", "The remaining notes are on the crystal's structure and ground state.", "The magnetic order is undecided, since the lowest states are too close to rank with confidence."]}, "run_times": {"this_property": ["HSE06 single point with band energies (18 atoms, 32 k-points, bands at 3 k-points, spin-polarised): 1.9 min on 16 vCPUs (Intel Xeon).", "r²SCAN+U+rVV10 single point with independent-particle optics (18 atoms, 144 k-points, 178 bands, k·p interpolation between the k-points, spin-polarised): 62 s on 16 vCPUs (Intel Xeon).", "r²SCAN+U+rVV10 single point with independent-particle optics (18 atoms, 144 k-points, 1 k-point for the optics, 56 empty bands, spin-polarised): 41 s on 16 vCPUs (Intel Xeon).", "Together these used 57 vCPU-minutes."]}}